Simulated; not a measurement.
{"formula": "MoP2", "space_group": "Cmc2_1", "property": "shifts of the vibrations at Γ with pressure", "method": {"name": "harmonic modes at Γ, from force constants by perturbation theory in r²SCAN, in cells with 2% less and more volume, with the shape and atoms relaxed", "program": "The DFT code, with our own scripts for the modes and their slopes", "known_error": "In our only test on a metal, Sb, the slope was nearly twice the measured one, while in 14 insulators without moments, half of 62 measured slopes, all under 10 cm⁻¹ per GPa, were met within 0.4."}, "notes": ["A Grüneisen parameter is −d ln ν/d ln V, and a slope is that times the frequency over the bulk modulus, both at zero pressure and 0 K.", "In our tests on 20 non-magnetic metals in r²SCAN, 1.5 times the k-points along each axis changed the highest line's Grüneisen parameter by 3% or less in 18, and by 10 and 14% in the other two.", "In our tests, two codes' Grüneisen parameters differed by up to 0.15 for lines above 170 cm⁻¹, and mostly by up to 0.4 for those from 90 to 150, and none under 90 was compared.", "The k-points can move a metal's low modes far: in our tests a denser mesh raised one by half in one metal, and made a large imaginary one real in another."], "caution": "Some of these results are doubtful; see the notes after them.", "structure": {"cell": {"a": 3.162, "b": 11.197, "c": 5.001}, "sites": [["Mo", "4a", 0, 0.0934, 0], ["P", "4a", 0, 0.2995, 0.1967], ["P", "4a", 0, 0.4311, 0.8808]], "relaxed_in": "r²SCAN", "starting_structure": "a calculated one from the Materials Project"}, "values": {"highest_mode_slope_cm-1_per_GPa": 3.5, "highest_mode_gruneisen_parameter": 1.17, "least_gruneisen_parameter_of_modes_from_50_cm-1": 0.81, "modes": [{"frequency_cm-1": 217, "symmetry": "A2", "allowed_in": "Raman", "gruneisen_parameter": 1.31, "slope_cm-1_per_GPa": 1.6, "kinetic_energy_and_motion": "Mo 90%"}, {"frequency_cm-1": 220, "symmetry": "B2", "allowed_in": "Raman and infrared", "gruneisen_parameter": 0.9, "slope_cm-1_per_GPa": 1.1, "kinetic_energy_and_motion": "Mo 65%, P 35%"}, {"frequency_cm-1": 232, "symmetry": "A1", "allowed_in": "Raman and infrared", "gruneisen_parameter": 1.08, "slope_cm-1_per_GPa": 1.4, "kinetic_energy_and_motion": "Mo 85%, P 15%"}, {"frequency_cm-1": 248, "symmetry": "A2", "allowed_in": "Raman", "gruneisen_parameter": 1.49, "slope_cm-1_per_GPa": 2.0, "kinetic_energy_and_motion": "P 90%"}, {"frequency_cm-1": 252, "symmetry": "B1", "allowed_in": "Raman and infrared", "gruneisen_parameter": 1.05, "slope_cm-1_per_GPa": 1.5, "kinetic_energy_and_motion": "P 95%; turns P₂ groups"}, {"frequency_cm-1": 268, "symmetry": "A2", "allowed_in": "Raman", "gruneisen_parameter": 1.43, "slope_cm-1_per_GPa": 2.1, "kinetic_energy_and_motion": "P 100%; stretches Mo–P"}, {"frequency_cm-1": 301, "symmetry": "A1", "allowed_in": "Raman and infrared", "gruneisen_parameter": 0.81, "slope_cm-1_per_GPa": 1.4, "kinetic_energy_and_motion": "P 71%, Mo 29%; shifts P₂ groups"}, {"frequency_cm-1": 312, "symmetry": "B2", "allowed_in": "Raman and infrared", "gruneisen_parameter": 1.19, "slope_cm-1_per_GPa": 2.1, "kinetic_energy_and_motion": "P 59%, Mo 41%; shifts P₂ groups"}, {"frequency_cm-1": 331, "symmetry": "B1", "allowed_in": "Raman and infrared", "gruneisen_parameter": 1.57, "slope_cm-1_per_GPa": 2.9, "kinetic_energy_and_motion": "P 66%, Mo 34%; stretches Mo–P"}, {"frequency_cm-1": 342, "symmetry": "A1", "allowed_in": "Raman and infrared", "gruneisen_parameter": 1.56, "slope_cm-1_per_GPa": 3.0, "kinetic_energy_and_motion": "P 84%, Mo 16%; stretches Mo–P"}, {"frequency_cm-1": 364, "symmetry": "B2", "allowed_in": "Raman and infrared", "gruneisen_parameter": 1.75, "slope_cm-1_per_GPa": 3.5, "kinetic_energy_and_motion": "P 68%, Mo 32%; shifts P₂ groups"}, {"frequency_cm-1": 380, "symmetry": "A1", "allowed_in": "Raman and infrared", "gruneisen_parameter": 1.46, "slope_cm-1_per_GPa": 3.1, "kinetic_energy_and_motion": "P 90%; turns P₂ groups"}, {"frequency_cm-1": 428, "symmetry": "B2", "allowed_in": "Raman and infrared", "gruneisen_parameter": 1.22, "slope_cm-1_per_GPa": 2.9, "kinetic_energy_and_motion": "P 99%; turns P₂ groups"}, {"frequency_cm-1": 508, "symmetry": "A1", "allowed_in": "Raman and infrared", "gruneisen_parameter": 1.2, "slope_cm-1_per_GPa": 3.4, "kinetic_energy_and_motion": "P 100%; stretches P–P"}, {"frequency_cm-1": 535, "symmetry": "B2", "allowed_in": "Raman and infrared", "gruneisen_parameter": 1.17, "slope_cm-1_per_GPa": 3.5, "kinetic_energy_and_motion": "P 99%; stretches P–P"}], "bulk_modulus_GPa": 180, "percent_change_of_axes_for_1_percent_of_volume": {"a": 0.37, "b": 0.27, "c": 0.36}}, "measured": ["Measured: bulk modulus 238 GPa (equation-of-state fit to compression data)."], "ground_state": {"method": "r²SCAN", "program": "dft", "energy_above_hull_meV_per_atom": 0, "magnetic_order": "none"}, "notes_on_the_results": {"notes": ["If it's really a metal, free electrons largely hide the infrared lines.", "A separate calculation of its harmonic spectrum, by frozen waves, found no imaginary mode at its own wavevectors.", "The remaining notes are on the crystal's structure and ground state.", "Learned potentials relaxed some other structures of this formula and put them higher, and DFT didn't calculate them, so one may still be lower."]}, "run_times": {"this_property": ["r²SCAN relaxation in a fixed cell, 6 runs (6 atoms, 1,080 k-points): from 10 s (2 steps) to 18 s (4 steps) on 16 vCPUs (AMD EPYC), summing to 80 s.", "r²SCAN DFPT Γ-point phonons with their ground state, 3 runs (6 atoms, 1,080 k-points): 6.0 to 6.7 min each on 16 vCPUs (AMD EPYC), summing to 19 min.", "Together these used 5.4 vCPU-hours."]}}